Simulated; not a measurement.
{"formula": "LiU2PuS4", "space_group": "P2/m", "property": "electric field gradients and quadrupole couplings", "method": {"name": "r²SCAN", "program": "dft", "known_error": "In our tests on 74 crystals, none a known magnet or with a U, 83 quadrupole couplings lay typically 10% from the measured ones, but small ones can be far off, and in four salts with nearly degenerate d orbitals Fe's Mössbauer splittings were mostly 1.6 to 3 times too large."}, "notes": ["The gradients are for atoms at rest. Vzz is the tensor's principal value of largest size. A coupling is the size of eQVzz/h, for the isotope's tabulated quadrupole moment Q (Stone, IAEA, INDC(NDS)-0833, 2021). A site's number counts its element's sites in the structure's order.", "Spin–orbit coupling is left out, which can move the gradients at and beside U and Pu. In our tests it moved some heavy elements' by next to nothing, and Bi's in Bi₂Se₃ by over half.", "The remaining notes are on the crystal's structure and ground state.", "A partly filled 5f shell has several states in r²SCAN, and a calculation can end in one that is up to 0.1 eV per atom above the lowest, with another gap and another ranking of the magnetic orders. In our tests, r²SCAN's volumes for metals with moments on uranium, plutonium or americium ran from 6% too small to 15% too large.", "The ground state's moments on uranium and plutonium are the spins alone, without the orbital moments that spin–orbit coupling brings. The real moments on uranium and plutonium, and their order, may be quite different, and in many such metals they vanish.", "r²SCAN can give a metal moments that are too large, or that the real one lacks, and can choose the wrong order."], "caution": "Some of these results are doubtful; see the notes after them.", "values": {"sites": {"Li": {"Vzz_1e21_V_per_m2": 0.02}, "U1": {"Vzz_1e21_V_per_m2": null}, "U2": {"Vzz_1e21_V_per_m2": null}, "Pu": {"Vzz_1e21_V_per_m2": null}, "S1": {"Vzz_1e21_V_per_m2": 1.85, "asymmetry": 0.01, "isotope": "33S", "quadrupole_coupling_size_MHz": 3.11, "highest_NQR_line_MHz": 1.55}, "S2": {"Vzz_1e21_V_per_m2": -0.94, "asymmetry": 0.12, "isotope": "33S", "quadrupole_coupling_size_MHz": 1.57, "highest_NQR_line_MHz": 0.787}}}, "structure": {"cell": {"a": 6.811, "b": 3.897, "c": 6.945, "beta": 109.21}, "sites": [["Li", "1a", 0, 0, 0], ["U", "1f", 0, 0.5, 0.5], ["U", "1g", 0.5, 0, 0.5], ["Pu", "1e", 0.5, 0.5, 0], ["S", "2m", 0.245, 0, 0.7559], ["S", "2n", 0.2417, 0.5, 0.2427]], "relaxed_in": "r²SCAN", "starting_structure": "a calculated one from the Alexandria database"}, "ground_state": {"method": "r²SCAN", "program": "dft", "energy_above_hull_meV_per_atom": 38, "magnetic_order": "antiferromagnetic"}, "notes_on_the_results": {"notes": ["In 10²¹ V/m², Vzz comes out as +6.22 (asymmetry 0.26) at U1, +3.85 (asymmetry 0.52) at U2 and +17.0 (asymmetry 0.42) at Pu. That isn't given as a value, since the f shell may be partly filled, and this calculation can't be relied on for which of its orbitals are filled.", "At S1 and S2, a coarser mesh of k-points may change the gradient by up to a quarter, or by 0.04 × 10²¹ V/m² where it is small.", "At Li the asymmetry comes out as 0.29, with Vzz towards a neighbouring S, and 7Li's coupling and highest NQR line as 0.018 and 0.009 MHz. Only Vzz is given as a value, and it shows only that the gradient is near zero, since in a metal so small a one may be mostly the k-mesh's noise.", "The gradients are those of the magnetic state, whose order, uneven filling of the orbitals or slight distortion can give a site a gradient or an asymmetry that the structure's symmetry forbids. Where it makes a site's atoms differ, the largest is given. Vzz runs from +1.50 to +1.85 at S1 and from −0.94 to −0.51 at S2. An NQR line leaves out the hyperfine field of that order, which would split it.", "The remaining notes are on the crystal's structure and ground state.", "In its magnetic order, a distortion shifts atoms by up to 0.02 Å, which is averaged out in the structure that is given.", "DFT can miss strong correlation in the 5f bands of uranium and plutonium, so the real states at the Fermi level may be quite different.", "Spin–orbit coupling takes the ground state's density of states at the Fermi level from 0.40 to 0.72 per eV per atom. So large a change may come from a sharp peak, and is then unreliable."]}, "run_times": {"this_property": ["r²SCAN single point with electric field gradients, 2 runs (16 atoms, spin-polarised): 7.8 min (270 k-points) and 11 min (512 k-points) on 16 vCPUs (Intel Xeon)."]}}